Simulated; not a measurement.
{"formula": "WPd2Ag", "space_group": "P4/mmm", "property": "relaxed structure and formation energy", "method": {"name": "r²SCAN", "program": "dft", "known_error": "On alloys and other crystals with few anions or none in our tests, it missed measured formation enthalpies by 0.05 eV per atom and volumes by 1.5% on average. Its competing phases and elements may have used any of our builds. Put on one zero, their energies agreed within 0.13 meV per atom in nine of ten, but about one magnetic run in fifty ended in another state."}, "notes": ["A learned potential took the relaxation's first steps, and DFT finished it. No distortion of lower symmetry was looked for, except any that an order of spins or orbitals brings, so the crystal may be unstable against one.", "The values with spin–orbit coupling rest on a further run, with no atom moved. All the others leave it out.", "The hull is built from a list of measured and predicted phases of these elements, in the same method. Most of those were relaxed by a learned potential and then loosely by DFT, which in a few left the potential's cell as it was.", "In our tests the cohesive energies of 22 transition metals missed by 0.4 eV per atom on average, and a compound carries its elements' errors in proportion.", "The states at the Fermi level are averaged over about 0.1 eV.", "The formation energy is relative to bcc W, fcc Pd (ferromagnetic in r²SCAN, unlike the real metal; the moments lower that metal by about 10 meV per Pd atom) and fcc Ag.", "Our list of phases has no other structure of this formula, so none was compared."], "structure": {"cell": {"a": 2.789, "c": 7.991}, "sites": [["W", "1a", 0, 0, 0], ["Pd", "2h", 0.5, 0.5, 0.2367], ["Ag", "1b", 0, 0, 0.5]], "relaxed_in": "r²SCAN", "before_relaxation": {"source": "a calculated one from the Alexandria database", "space_group": "P4/mmm", "cell": {"a": 2.818, "c": 8.057}, "sites": [["W", "1a", 0, 0, 0], ["Pd", "2h", 0.5, 0.5, 0.2354], ["Ag", "1b", 0, 0, 0.5]]}}, "values": {"formation_energy_eV_per_atom": -0.017, "energy_above_hull_meV_per_atom": 59, "cohesive_energy_eV_per_atom": 4.78, "band_gap_eV": 0.0, "states_at_fermi_level_per_eV_per_atom": 0.47, "unenhanced_sommerfeld_coefficient_mJ_per_K2_per_mol_of_atoms": 1.1, "density_g_per_cm3": 13.48, "volume_Å3_per_atom": 15.53, "magnetic_order": "none", "formation_energy_with_spin_orbit_eV_per_atom": -0.008, "band_gap_with_spin_orbit_eV": 0.0, "states_at_fermi_level_with_spin_orbit_per_eV_per_atom": 0.47, "dimensions_of_bonding": 3, "is_polar": false, "nearest_neighbours_Å": {"W–Pd": 2.73, "Ag–Ag": 2.79}, "neighbours": {"W": "8 Pd at 2.73 Å and 4 W at 2.79 Å [cuboctahedron]", "Pd": "4 W at 2.73 Å, 4 Pd at 2.79 Å and 4 Ag at 2.88 Å [cuboctahedron]", "Ag": "4 Ag at 2.79 Å and 8 Pd at 2.88 Å [cuboctahedron]"}, "shortest_distances_of_other_pairs_Å": {"W–Ag": 4.0}, "lowest_mixture_of_other_formulas": [{"formula": "WPd8", "space_group": "I4/mmm", "share_of_atoms": 0.469, "formation_energy_eV_per_atom": -0.107, "structure_is_from": "Alexandria"}, {"formula": "PdAg3", "space_group": "P4/mmm", "share_of_atoms": 0.333, "formation_energy_eV_per_atom": -0.075, "structure_is_by_analogy": true}, {"formula": "W", "share_of_atoms": 0.198}], "energy_above_that_mixture_meV_per_atom": 59}, "notes_on_the_results": {"notes": ["No lower state came from starting with parallel or opposed spins."]}, "run_times": {"relaxation_and_ground_state": ["The learned potential PET-MAD, first guess at the structure, which DFT may not use (4 atoms): 8 s on 4 vCPUs (AMD EPYC).", "r²SCAN single point, 12 runs: from 5 s (4 atoms, 486 k-points, light settings) to 23 s (8 atoms, 400 k-points, spin-polarised, light settings) on 4 vCPUs (AMD EPYC), summing to 1.9 min.", "r²SCAN relaxation (4 atoms, 588 k-points, 6 steps): 10 s on 4 vCPUs (AMD EPYC).", "r²SCAN relaxation (4 atoms, 3,380 k-points, 5 steps): 13 s on 16 vCPUs (AMD EPYC).", "r²SCAN single point with band energies (4 atoms, 726 k-points, bands at 313 k-points): 9 s on 4 vCPUs (AMD EPYC).", "r²SCAN single point with density of states (4 atoms, 2,250 k-points): 17 s on 4 vCPUs (AMD EPYC).", "r²SCAN+SOC single point with density of states (4 atoms, 2,250 k-points): 17 s on 16 vCPUs (AMD EPYC).", "Together these used 19 vCPU-minutes."]}}